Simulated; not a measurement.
{"formula": "Hf6SnBi", "space_group": "Pm-3", "property": "Bader charges", "method": {"name": "r²SCAN, with Bader's analysis of the density", "program": "our DFT code", "known_error": "In our tests on over 100 crystals, our DFT code's and VASP's mean charges of an element differed by 0.01 e in the median, and by about 0.3 e at most, in perchlorates, where our DFT code's match a calculation with all the electrons."}, "notes": ["A Bader charge is not an oxidation state: in a salt it's usually smaller, and in an alloy it also counts how the atoms share the space.", "Our own script averages the atoms' charges, and gives any maximum of the density on a bond between two like atoms of a non-metal or metalloid to those atoms.", "Electrons between the atoms, as in an electride, count as an atom's unless the density has a maximum there.", "The values leave out spin–orbit coupling."], "structure": {"cell": {"a": 5.598}, "sites": [["Hf", "6f", 0.2476, 0, 0.5], ["Sn", "1a", 0, 0, 0], ["Bi", "1b", 0.5, 0.5, 0.5]], "relaxed_in": "r²SCAN", "starting_structure": "a calculated one from the Alexandria database"}, "values": {"mean_charges_e": {"Hf": 0.5, "Sn": -1.56, "Bi": -1.47}, "mean_basin_volumes_Å3": {"Hf": 19.6, "Sn": 28.5, "Bi": 29.6}}, "ground_state": {"method": "r²SCAN", "program": "our DFT code", "energy_above_hull_meV_per_atom": 75, "magnetic_order": "none"}, "notes_on_the_results": {"notes": ["The remaining notes are on the crystal's structure and ground state.", "The crystal's relaxation began in space group R-3 with 8 atoms in the primitive cell, and ended within 0.03 Å of the higher symmetry of space group Pm-3."]}, "run_times": {"this_property": ["Our DFT code, r²SCAN single point with Bader charges (8 atoms, 500 k-points): 51 s on 4 vCPUs (Intel Xeon)."]}}